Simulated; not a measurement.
{"formula": "C13H14N6O2", "space_group": "P-1", "property": "electric field gradients and quadrupole couplings", "method": {"name": "r²SCAN+rVV10", "program": "dft", "known_error": "In our tests on 74 crystals, 83 quadrupole couplings of various elements lay typically 10% from the measured ones, and within 25% four times in five, though small ones can be far off."}, "notes": ["The gradients are for atoms at rest. Vzz is the tensor's principal value of largest size. A coupling is the size of eQVzz/h, for the isotope's tabulated quadrupole moment Q (Stone, IAEA, INDC(NDS)-0833, 2021). A site's number counts its element's sites in the structure's order.", "Our tests had no ²H, and no ¹⁴N in a molecule. Where water or a CH₃, NH₃ or NH₄ group turns, a measured coupling is an average, and can be far smaller.", "The remaining notes are on the crystal's structure and ground state.", "In a crystal of molecules, the gap in r²SCAN+rVV10 was typically 35 to 45% narrower than by G₀W₀ in our tests."], "caution": "Some of these results are doubtful; see the notes after them.", "structure": {"cell": {"a": 8.092, "b": 9.233, "c": 9.38, "alpha": 108.51, "beta": 101.31, "gamma": 98.95}, "sites": [["C", "2i", 0.0142, 0.3745, 0.321], ["C", "2i", 0.0473, 0.5078, 0.7348], ["C", "2i", 0.0381, 0.7058, 0.1866], ["C", "2i", 0.0981, 0.7365, 0.6546], ["C", "2i", 0.1344, 0.1741, 0.4554], ["C", "2i", 0.1981, 0.7908, 0.162], ["C", "2i", 0.2163, 0.0898, 0.9786], ["C", "2i", 0.207, 0.3794, 0.3447], ["C", "2i", 0.256, 0.3097, 0.193], ["C", "2i", 0.29, 0.7585, 0.6871], ["C", "2i", 0.3427, 0.1639, 0.9271], ["C", "2i", 0.3822, 0.3946, 0.1505], ["C", "2i", 0.4265, 0.3192, 0.0147], ["H", "2i", -0.0136, 0.784, 0.2718], ["H", "2i", 0.0661, 0.3512, 0.9207], ["H", "2i", 0.1203, 0.929, 0.5777], ["H", "2i", 0.144, -0.0306, 0.9135], ["H", "2i", 0.1699, 0.8915, 0.1332], ["H", "2i", 0.2377, 0.7141, 0.0661], ["H", "2i", 0.2855, 0.4989, 0.4069], ["H", "2i", 0.3055, 0.8334, 0.2671], ["H", "2i", 0.3262, 0.6468, 0.6481], ["H", "2i", 0.3436, 0.8345, 0.6308], ["H", "2i", 0.35, 0.8103, 0.8125], ["H", "2i", 0.3748, 0.1024, 0.8208], ["H", "2i", 0.4464, 0.515, 0.224], ["H", "2i", 0.4727, 0.6198, 0.0202], ["O", "2i", 0.0849, 0.5857, 0.2445], ["O", "2i", 0.1951, 0.4901, 0.7605], ["N", "2i", 0.0379, 0.8427, 0.5954], ["N", "2i", 0.1736, 0.1605, 0.1094], ["N", "2i", 0.2194, 0.0977, 0.5312], ["N", "2i", 0.2479, 0.2857, 0.4405], ["N", "2i", 0.3895, 0.1674, 0.5618], ["N", "2i", 0.409, 0.2789, 0.5075]], "relaxed_in": "r²SCAN+rVV10", "starting_structure": "a measured one from the Crystallography Open Database"}, "values": {"sites": {"C1": {"Vzz_1e21_V_per_m2": 0.96, "asymmetry": 0.29}, "C2": {"Vzz_1e21_V_per_m2": -3.15, "asymmetry": 0.81}, "C3": {"Vzz_1e21_V_per_m2": 4.89, "asymmetry": 0.06}, "C4": {"Vzz_1e21_V_per_m2": -3.26, "asymmetry": 0.64}, "C5": {"Vzz_1e21_V_per_m2": -1.23, "asymmetry": 0.55}, "C6": {"Vzz_1e21_V_per_m2": 0.8, "asymmetry": 0.36}, "C7": {"Vzz_1e21_V_per_m2": 3.17, "asymmetry": 0.63}, "C8": {"Vzz_1e21_V_per_m2": 3.65, "asymmetry": 0.41}, "C9": {"Vzz_1e21_V_per_m2": 2.42, "asymmetry": 0.53}, "C10": {"Vzz_1e21_V_per_m2": 1.39, "asymmetry": 0.43}, "C11": {"Vzz_1e21_V_per_m2": 3.02, "asymmetry": 0.1}, "C12": {"Vzz_1e21_V_per_m2": 2.99, "asymmetry": 0.09}, "C13": {"Vzz_1e21_V_per_m2": 3.84, "asymmetry": 0.05}, "H1": {"Vzz_1e21_V_per_m2": 2.72, "asymmetry": 0.09, "isotope": "2H", "quadrupole_coupling_size_MHz": 0.188, "highest_NQR_line_MHz": 0.145}, "H2": {"Vzz_1e21_V_per_m2": 2.68, "asymmetry": 0.09, "isotope": "2H", "quadrupole_coupling_size_MHz": 0.185, "highest_NQR_line_MHz": 0.143}, "H3": {"Vzz_1e21_V_per_m2": 2.54, "asymmetry": 0.26, "isotope": "2H", "quadrupole_coupling_size_MHz": 0.176, "highest_NQR_line_MHz": 0.143}, "H4": {"Vzz_1e21_V_per_m2": 2.77, "asymmetry": 0.07, "isotope": "2H", "quadrupole_coupling_size_MHz": 0.191, "highest_NQR_line_MHz": 0.147}, "H5": {"Vzz_1e21_V_per_m2": 2.77, "asymmetry": 0.03, "isotope": "2H", "quadrupole_coupling_size_MHz": 0.191, "highest_NQR_line_MHz": 0.145}, "H6": {"Vzz_1e21_V_per_m2": 2.8, "asymmetry": 0.03, "isotope": "2H", "quadrupole_coupling_size_MHz": 0.193, "highest_NQR_line_MHz": 0.146}, "H7": {"Vzz_1e21_V_per_m2": 2.6, "asymmetry": 0.04, "isotope": "2H", "quadrupole_coupling_size_MHz": 0.18, "highest_NQR_line_MHz": 0.136}, "H8": {"Vzz_1e21_V_per_m2": 2.73, "asymmetry": 0.03, "isotope": "2H", "quadrupole_coupling_size_MHz": 0.188, "highest_NQR_line_MHz": 0.143}, "H9": {"Vzz_1e21_V_per_m2": 2.86, "asymmetry": 0.05, "isotope": "2H", "quadrupole_coupling_size_MHz": 0.198, "highest_NQR_line_MHz": 0.151}, "H10": {"Vzz_1e21_V_per_m2": 2.76, "asymmetry": 0.06, "isotope": "2H", "quadrupole_coupling_size_MHz": 0.191, "highest_NQR_line_MHz": 0.146}, "H11": {"Vzz_1e21_V_per_m2": 2.77, "asymmetry": 0.04, "isotope": "2H", "quadrupole_coupling_size_MHz": 0.191, "highest_NQR_line_MHz": 0.145}, "H12": {"Vzz_1e21_V_per_m2": 2.89, "asymmetry": 0.06, "isotope": "2H", "quadrupole_coupling_size_MHz": 0.2, "highest_NQR_line_MHz": 0.153}, "H13": {"Vzz_1e21_V_per_m2": 2.83, "asymmetry": 0.06, "isotope": "2H", "quadrupole_coupling_size_MHz": 0.196, "highest_NQR_line_MHz": 0.15}, "H14": {"Vzz_1e21_V_per_m2": 2.89, "asymmetry": 0.04, "isotope": "2H", "quadrupole_coupling_size_MHz": 0.2, "highest_NQR_line_MHz": 0.152}, "O1": {"Vzz_1e21_V_per_m2": 15.1, "asymmetry": 0.41, "isotope": "17O", "quadrupole_coupling_size_MHz": 9.35, "highest_NQR_line_MHz": 2.72}, "O2": {"Vzz_1e21_V_per_m2": -14.6, "asymmetry": 0.15, "isotope": "17O", "quadrupole_coupling_size_MHz": 9.02, "highest_NQR_line_MHz": 2.69}, "N1": {"Vzz_1e21_V_per_m2": -7.59, "asymmetry": 0.48, "Vzz_axis": "at 88° to the line to its nearest atom, an H", "isotope": "14N", "quadrupole_coupling_size_MHz": 3.75, "highest_NQR_line_MHz": 3.27}, "N2": {"Vzz_1e21_V_per_m2": -9.65, "asymmetry": 0.3, "Vzz_axis": "at 59° to its shortest bond (to C)", "isotope": "14N", "quadrupole_coupling_size_MHz": 4.77, "highest_NQR_line_MHz": 3.94}, "N3": {"Vzz_1e21_V_per_m2": 6.94, "asymmetry": 0.96, "Vzz_axis": "at 48° to its shortest bond (to C)", "isotope": "14N", "quadrupole_coupling_size_MHz": 3.43, "highest_NQR_line_MHz": 3.39}, "N4": {"Vzz_1e21_V_per_m2": -6.94, "asymmetry": 0.47, "Vzz_axis": "at 86° to its shortest bond (to C)", "isotope": "14N", "quadrupole_coupling_size_MHz": 3.43, "highest_NQR_line_MHz": 2.98}, "N5": {"Vzz_1e21_V_per_m2": -9.62, "asymmetry": 0.41, "Vzz_axis": "at 53° to its shortest bond (to N)", "isotope": "14N", "quadrupole_coupling_size_MHz": 4.76, "highest_NQR_line_MHz": 4.06}, "N6": {"Vzz_1e21_V_per_m2": -8.67, "asymmetry": 0.84, "Vzz_axis": "at 44° to its shortest bond (to N)", "isotope": "14N", "quadrupole_coupling_size_MHz": 4.29, "highest_NQR_line_MHz": 4.12}}}, "ground_state": {"method": "r²SCAN+rVV10", "program": "dft", "energy_above_hull_meV_per_atom": 248, "magnetic_order": "none"}, "notes_on_the_results": {"notes": ["By Löwdin's projections, N2's p orbital along the axis of Vzz holds 1.62 electrons, and the two across it 1.15 each on average; N5's p orbital along the axis of Vzz holds 1.48 electrons, and the two across it 1.04 each on average; N6's p orbital along the axis of Vzz holds 1.47 electrons, and the two across it 1.06 each on average. These counts move charge from anions to cations, so they compare only between sites with like neighbours, and to about 0.03 electron. In our tests such counts followed large changes of a gradient, but not always those of about 10%.", "Where the asymmetry is near 1, Vzz's sign and axis say little.", "The remaining notes are on the crystal's structure and ground state.", "Its volume ends 8% smaller than in the measured structure from which it began. The calculation leaves out thermal and zero-point expansion."]}, "run_times": {"this_property": ["r²SCAN+rVV10 single point with electric field gradients (70 atoms, 80 k-points): 27 s on 16 vCPUs (Intel Xeon).", "r²SCAN+rVV10 single point (70 atoms, 80 k-points): 37 s on 16 vCPUs (AMD EPYC).", "Together these used 17 vCPU-minutes."]}}